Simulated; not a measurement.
{"formula": "Sr2SnF8", "space_group": "C2/m", "property": "effective masses", "method": {"name": "r²SCAN without spin–orbit coupling or phonons, as the bare bands' conductivity masses, averaged over each edge's carriers at 300 K", "program": "The DFT code and BoltzTraP2 26.3.1", "known_error": "We have no test on bands as narrow as its holes', whose masses depend strongly on the functional, and whose real carriers often hop as small polarons, while in our tests the electrons' masses of 12 semiconductors were 8% off HSE06's."}, "notes": ["A carrier's mass is the harmonic mean over directions.", "The distance to the next band is the least at one k-point, among the states within 0.1 eV of the edge.", "Values are capped at 50 mₑ. A heavier mass is only rough, and the interpolation's noise can make it far too light.", "The remaining notes are on the crystal's structure and ground state.", "The gap of a halide in r²SCAN is typically 25 to 35% too narrow, by our tests."], "values": {"electron_mass_mₑ": 0.77, "electron_masses_by_direction_mₑ": {"along b": 0.67, "at 28° from the normal to the ab plane": 0.73, "at 7° from [10−1]": 0.99}, "electron_density_of_states_mass_mₑ": 0.77, "effective_density_of_conduction_states_at_300_K_per_cm3": 1.7e+19, "conduction_bottom_at": "Γ", "distance_to_the_next_conduction_band_eV": 3.81, "hole_mass_mₑ": 3.1, "hole_masses_by_direction_mₑ": {"along c": 1.0, "normal to the bc plane": "over 50", "along b": "over 50"}, "hole_density_of_states_mass_mₑ": 12, "effective_density_of_valence_states_at_300_K_per_cm3": 1e+21, "valence_top_at": "Γ", "distance_to_the_next_valence_band_eV": 0.04}, "structure": {"cell": {"a": 10.153, "b": 7.664, "c": 4.724, "beta": 109.25}, "sites": [["Sr", "4i", 0.3398, 0, 0.6407], ["Sn", "2a", 0, 0, 0], ["F", "4i", 0.1185, 0, 0.7514], ["F", "4i", 0.4098, 0, 0.1911], ["F", "8j", 0.1285, 0.1781, 0.2549]], "relaxed_in": "r²SCAN", "starting_structure": "a calculated one from the Alexandria database"}, "ground_state": {"method": "r²SCAN", "program": "dft", "energy_above_hull_meV_per_atom": 8, "magnetic_order": "none"}, "notes_on_the_results": {"notes": ["Holes, whose edge lies at Γ: 1.04 mₑ along c, 650 normal to the bc plane and 1100 along b, with a harmonic mean of 3.11. Their density-of-states mass, with all bands and valleys, is 12.0 mₑ. At the edge's own wavevector, the next band lies 0.12 eV lower. Among the states within 0.1 eV of the edge, that vertical distance falls to about 0.04 eV."]}, "run_times": {"this_property": ["r²SCAN single point with band energies (11 atoms, 60 k-points, bands at 89 k-points): 16 s on 4 vCPUs (AMD EPYC).", "r²SCAN single point with band energies, 4 runs (11 atoms, 60 k-points): from 7 s (bands at 320 k-points) to 14 s (bands at 265 k-points) on 16 vCPUs (AMD EPYC), summing to 42 s.", "BoltzTraP2, band interpolation and Boltzmann transport (11 atoms, 5 bands, 607 irreducible k-points): 9 s on 4 vCPUs (Intel Xeon).", "Together these used 13 vCPU-minutes."]}}